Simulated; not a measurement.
{"formula": "V8Fe", "space_group": "I4/mmm", "property": "Bader charges", "method": {"name": "r²SCAN, with Bader's analysis of the density", "program": "our DFT code", "known_error": "In our tests on over 100 crystals, our DFT code's and VASP's mean charges of an element differed by 0.01 e in the median, and by about 0.3 e at most, in perchlorates, where our DFT code's match a calculation with all the electrons."}, "notes": ["Sites are numbered by element in the order of the structure's list, and are given only where an element's atoms differ by 0.05 e or more.", "A Bader charge is not an oxidation state: in a salt it's usually smaller, and in an alloy it also counts how the atoms share the space.", "Our own script averages the atoms' charges, and gives any maximum of the density on a bond between two like atoms of a non-metal or metalloid to those atoms.", "Electrons between the atoms, as in an electride, count as an atom's unless the density has a maximum there.", "The remaining notes are on the crystal's structure and ground state.", "r²SCAN puts the magnetic metals Cr, Fe and Co too low in energy beside many of their compounds, so one that has been made can seem unstable, most of all where that element is among its competing phases.", "r²SCAN can give a metal moments that are too large, or that the real one lacks, and can choose the wrong order."], "values": {"mean_charges_e": {"V": 0.14, "Fe": -1.09}, "charges_of_unlike_sites_e": {"V1": 0.21, "V2": 0.06}, "mean_basin_volumes_Å3": {"V": 12.6, "Fe": 15.3}}, "structure": {"cell": {"a": 8.884, "c": 2.951}, "sites": [["V", "8h", 0.3361, 0.3361, 0], ["V", "8i", 0.333, 0, 0], ["Fe", "2a", 0, 0, 0]], "relaxed_in": "r²SCAN", "starting_structure": "a calculated one from the Open Quantum Materials Database"}, "ground_state": {"method": "r²SCAN", "program": "our DFT code", "energy_above_hull_meV_per_atom": 2, "magnetic_order": "ferrimagnetic"}, "run_times": {"this_property": ["Our DFT code, r²SCAN single point with Bader charges (9 atoms, 768 k-points, spin-polarised): 2.2 min on 4 vCPUs (AMD EPYC)."]}}